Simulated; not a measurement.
{"material": "amorphous TiO₂ on SiGe₃", "family": "amorphous insulators on silicon, germanium and other cubic channels", "design": {"channel": "SiGe3", "host": "Ti", "guest": null, "share": 0.3, "nitrogen": 0}, "what": "one periodic stack of amorphous TiO₂ and SiGe₃(001), with two interfaces", "formula": "Ti41Ge64O98Si24", "method": "A stack is periodic, with two abrupt interfaces on SiGe₃(001), and has no native oxide, interlayer, hydrogen or fixed charge. The insulator has just enough extra anions to take the electrons of the faces' cut bonds. The channel is an unstrained, ordered cell of eight atoms, and not a random alloy. The insulator was melted and quenched between the faces by the learned potential PET-MAD, with every mass set to 25 u, under restraints that keep the channel whole, its back bonds free of anions, the anions apart and the film unpolarised. Then r²SCAN relaxed it for up to about eight steps at one k-point, with the channel's inner planes held, and lined up the two sides by the potentials at their atoms. The insulator's edges are medians over 6 cells of the glass alone, which PET-MAD quenched and r²SCAN relaxed. They are from PBE0 with 1/ε∞ of exact exchange, in one snapshot of PET-MAD's zero-point and 300 K vibrations. The channel's edges are HSE06's at r²SCAN's lattice, with the valence edge raised as spin–orbit coupling raises r²SCAN's. The code is our DFT code, but for the channel's lattice and spin–orbit shift and the glass's ε∞, which are VASP's.", "check_against_measurements": {"summary": "This method failed its check, against internal photoemission from one group on 12 channels and photoemission from seven groups on silicon. Between channels, a change in the insulator's conduction edge over the channel's valence edge was 0.68 eV off (root mean square), where 0.5 was allowed and predicting no change gives 0.70. A change of insulator was 0.69 eV off for electrons, against 0.64, and 0.87 for holes, against 0.92. Without silica, both were about twice as far off as predicting no change. Against internal photoemission, the conduction edges of insulators other than silica lay 0.5 eV too low on silicon, on average, and 0.5 eV too high on germanium. Barriers for holes were 0.7 eV too high on average, and Al₂O₃'s and HfO₂'s on silicon 0.9 to 2.3 eV too high. Nine of the alloy channels weren't compared, SiGe among them. The channel's gap, which the barrier for electrons subtracts, is unchecked, as are the density, the permittivity and the bonds.", "properties": {}}, "caveats": ["The potential feels no long-range field, and it sets where the ions near the interface end up, and so the interface's dipole. Melting eight pairs again in r²SCAN moved their mean barriers by up to 0.7 eV, and the standard errors leave that out.", "A stack has a gap if r²SCAN gives it over 0.3 eV at its one k-point. The others are averaged in, and the mean is unsound if they are the majority.", "By our own rule, a cell is partly crystallised if its cations' strongest Bragg peak is over half a perfect crystal's. Glassy ones have 0.15 to 0.4 of it, and some lie between.", "The hybrid's gaps of these glasses can miss those of real films by about 2 eV either way. Silica's is 9.9 eV against a measured 8.9 (Afanas'ev and Stesmans, 2000)."], "this_stack": {"electron_barrier_ev": 0.747, "hole_barrier_ev": 3.095, "r2scan_gap_at_one_k_point_ev": 0.972}, "mean_of_all_stacks": {"electron_barrier_ev": 0.695, "hole_barrier_ev": 3.148, "percent_with_a_gap": 100.0}, "partly_crystallised": false, "strongest_bragg_peak_of_the_cations": 0.305, "mean_atom_of_the_channel_faces": {"bonds_to_insulator_anions": 2.0, "bonds_to_insulator_cations": 0.0, "bonds_along_the_face": 0.0, "share_with_under_four_bonds": 0.062}, "largest_force_left_ev_angstrom": 0.159, "quench_ps": 14.4, "structure_from_learned_potential": {"lattice_angstrom": [[11.229, 0.0, 0.0], [0.0, 11.229, 0.0], [0.0, 0.0, 30.745]], "sites_fractional": [["Ge", 0.0114, 0.0124, 0.4588], ["Ge", 0.2157, 0.2434, 0.4497], ["Ge", 0.9875, 0.4779, 0.47], ["Ge", 0.269, 0.7737, 0.4576], ["Ge", 0.4815, 0.9784, 0.4461], ["Ge", 0.7585, 0.2632, 0.4541], ["Ge", 0.5412, 0.508, 0.4658], ["Ge", 0.7354, 0.7362, 0.4507], ["Ge", 0.3655, 0.1278, 0.4084], ["Ge", 0.3722, 0.6086, 0.418], ["Ge", 0.867, 0.1139, 0.411], ["Ge", 0.8822, 0.6116, 0.4132], ["Si", 0.1092, 0.3868, 0.4078], ["Si", 0.124, 0.8754, 0.4114], ["Si", 0.6271, 0.3789, 0.4092], ["Si", 0.6245, 0.8704, 0.4042], ["Si", 0.2445, 0.9979, 0.3651], ["Si", 0.2469, 0.4974, 0.3669], ["Si", 0.7461, 0.997, 0.3641], ["Si", 0.7507, 0.5008, 0.3654], ["Ge", 0.9945, 0.2471, 0.366], ["Ge", 0.9994, 0.7478, 0.3676], ["Ge", 0.5001, 0.2521, 0.3663], ["Ge", 0.4929, 0.7391, 0.3665], ["Ge", 0.1264, 0.1236, 0.3196], ["Ge", 0.3736, 0.3764, 0.3196], ["Ge", 0.1264, 0.6236, 0.3196], ["Ge", 0.3736, 0.8764, 0.3196], ["Ge", 0.6264, 0.1236, 0.3196], ["Ge", 0.8736, 0.3764, 0.3196], ["Ge", 0.6264, 0.6236, 0.3196], ["Ge", 0.8736, 0.8764, 0.3196], ["Ge", 0.0014, 0.9986, 0.2729], ["Ge", 0.2486, 0.2514, 0.2729], ["Ge", 0.0014, 0.4986, 0.2729], ["Ge", 0.2486, 0.7514, 0.2729], ["Ge", 0.5014, 0.9986, 0.2729], ["Ge", 0.7486, 0.2514, 0.2729], ["Ge", 0.5014, 0.4986, 0.2729], ["Ge", 0.7486, 0.7514, 0.2729], ["Ge", 0.3736, 0.1236, 0.2273], ["Ge", 0.3736, 0.6236, 0.2273], ["Ge", 0.8736, 0.1236, 0.2273], ["Ge", 0.8736, 0.6236, 0.2273], ["Si", 0.1264, 0.3764, 0.2273], ["Si", 0.1264, 0.8764, 0.2273], ["Si", 0.6264, 0.3764, 0.2273], ["Si", 0.6264, 0.8764, 0.2273], ["Si", 0.2486, 0.9986, 0.1826], ["Si", 0.2486, 0.4986, 0.1826], ["Si", 0.7486, 0.9986, 0.1826], ["Si", 0.7486, 0.4986, 0.1826], ["Ge", 0.0014, 0.2514, 0.1826], ["Ge", 0.0014, 0.7514, 0.1826], ["Ge", 0.5014, 0.2514, 0.1826], ["Ge", 0.5014, 0.7514, 0.1826], ["Ge", 0.1264, 0.1236, 0.137], ["Ge", 0.3736, 0.3764, 0.137], ["Ge", 0.1264, 0.6236, 0.137], ["Ge", 0.3736, 0.8764, 0.137], ["Ge", 0.6264, 0.1236, 0.137], ["Ge", 0.8736, 0.3764, 0.137], ["Ge", 0.6264, 0.6236, 0.137], ["Ge", 0.8736, 0.8764, 0.137], ["Ge", 0.0048, 0.9947, 0.0931], ["Ge", 0.251, 0.2489, 0.0893], ["Ge", 0.0018, 0.4977, 0.0866], ["Ge", 0.2507, 0.7503, 0.0908], ["Ge", 0.5063, 0.9971, 0.0864], ["Ge", 0.752, 0.2483, 0.0876], ["Ge", 0.5088, 0.4915, 0.0909], ["Ge", 0.753, 0.7501, 0.086], ["Ge", 0.3744, 0.1221, 0.0418], ["Ge", 0.3748, 0.6158, 0.0499], ["Ge", 0.8776, 0.1076, 0.0469], ["Ge", 0.8827, 0.6237, 0.0365], ["Si", 0.129, 0.3705, 0.0423], ["Si", 0.133, 0.8823, 0.0474], ["Si", 0.6353, 0.3787, 0.0406], ["Si", 0.6341, 0.8784, 0.0372], ["Si", 0.2299, 0.0157, 0.9989], ["Si", 0.2752, 0.4791, 0.0031], ["Si", 0.7958, 0.9704, 0.9939], ["Si", 0.7247, 0.5292, 0.9938], ["Ge", 0.0199, 0.2154, 0.0017], ["Ge", 0.0156, 0.7726, 0.9948], ["Ge", 0.4849, 0.2695, 0.9974], ["Ge", 0.5042, 0.7274, 0.001], ["Ti", 0.735, 0.3409, 0.5613], ["O", 0.4428, 0.3181, 0.6584], ["O", 0.7058, 0.671, 0.8712], ["O", 0.6681, 0.3418, 0.6886], ["O", 0.4981, 0.2335, 0.8427], ["O", 0.7334, 0.173, 0.8769], ["O", 0.6839, 0.5697, 0.7548], ["O", 0.7226, 0.7906, 0.7718], ["Ti", 0.5456, 0.4643, 0.6628], ["O", 0.2102, 0.1763, 0.6641], ["Ti", 0.8413, 0.3355, 0.6793], ["O", 0.7223, 0.4133, 0.8568], ["O", 0.6595, 0.9628, 0.644], ["O", 0.9266, 0.2723, 0.8707], ["O", 0.751, 0.9949, 0.5455], ["Ti", 0.0245, 0.3667, 0.8388], ["O", 0.8748, 0.4622, 0.7156], ["O", 0.413, 0.7307, 0.9528], ["O", 0.8077, 0.355, 0.6199], ["O", 0.4374, 0.8644, 0.6671], ["O", 0.6823, 0.5847, 0.6683], ["O", 0.5066, 0.1947, 0.7376], ["O", 0.4303, 0.6323, 0.5433], ["Ti", 0.8109, 0.9411, 0.655], ["O", 0.0336, 0.5126, 0.868], ["Ti", 0.4136, 0.2286, 0.8932], ["O", 0.3613, 0.8477, 0.5937], ["O", 0.8727, 0.2276, 0.5544], ["O", 0.3086, 0.6117, 0.8759], ["O", 0.0999, 0.3965, 0.5748], ["Ti", 0.4239, 0.8957, 0.7301], ["O", 0.0008, 0.0168, 0.6843], ["Ti", 0.163, 0.0234, 0.6848], ["O", 0.8933, 0.8701, 0.9796], ["O", 0.5795, 0.8509, 0.5735], ["O", 0.1503, 0.7324, 0.8176], ["O", 0.6908, 0.2446, 0.5063], ["O", 0.5674, 0.0537, 0.4839], ["O", 0.1349, 0.9699, 0.83], ["O", 0.3063, 0.8386, 0.8733], ["Ti", 0.629, 0.0945, 0.537], ["O", 0.3263, 0.1053, 0.7979], ["O", 0.922, 0.1035, 0.8009], ["O", 0.4684, 0.6793, 0.8043], ["O", 0.9411, 0.7818, 0.8506], ["O", 0.7801, 0.927, 0.8299], ["O", 0.6934, 0.6505, 0.5822], ["O", 0.1008, 0.1436, 0.5675], ["O", 0.1342, 0.1134, 0.9819], ["O", 0.3138, 0.8492, 0.7737], ["Ti", 0.3596, 0.5043, 0.915], ["Ti", 0.5014, 0.9436, 0.6154], ["O", 0.6219, 0.6287, 0.9846], ["O", 0.8312, 0.8177, 0.6063], ["O", 0.9688, 0.9943, 0.5122], ["Ti", 0.2726, 0.7924, 0.9313], ["O", 0.8646, 0.6173, 0.804], ["O", 0.458, 0.1025, 0.6467], ["Ti", 0.8599, 0.147, 0.9141], ["O", 0.2132, 0.7403, 0.5095], ["O", 0.7658, 0.0559, 0.9539], ["Ti", 0.3072, 0.7247, 0.5593], ["Ti", 0.1317, 0.8534, 0.7736], ["O", 0.6036, 0.6497, 0.4553], ["O", 0.237, 0.6668, 0.6072], ["O", 0.7987, 0.988, 0.7249], ["Ti", 0.9542, 0.0634, 0.7419], ["Ti", 0.1944, 0.2712, 0.5588], ["O", 0.9364, 0.243, 0.9551], ["O", 0.3503, 0.2654, 0.5788], ["O", 0.194, 0.8805, 0.6609], ["O", 0.5891, 0.4714, 0.5188], ["Ti", 0.1266, 0.3064, 0.6926], ["Ti", 0.7955, 0.6635, 0.633], ["O", 0.3051, 0.1058, 0.8889], ["Ti", 0.1612, 0.5831, 0.7409], ["O", 0.9051, 0.36, 0.7992], ["O", 0.7627, 0.4857, 0.9458], ["Ti", 0.02, 0.6327, 0.8302], ["O", 0.8499, 0.454, 0.5503], ["O", 0.1168, 0.7619, 0.9492], ["Ti", 0.73, 0.8287, 0.558], ["Ti", 0.9513, 0.4304, 0.5974], ["O", 0.5214, 0.5029, 0.9082], ["Ti", 0.4846, 0.2265, 0.6063], ["O", 0.7995, 0.771, 0.683], ["O", 0.1503, 0.279, 0.8192], ["O", 0.236, 0.3003, 0.5018], ["O", 0.6762, 0.1289, 0.7905], ["O", 0.3166, 0.6746, 0.7023], ["O", 0.1281, 0.1172, 0.4605], ["Ti", 0.3022, 0.7646, 0.65], ["Ti", 0.6767, 0.5232, 0.8954], ["O", 0.1392, 0.0255, 0.7474], ["Ti", 0.7146, 0.9586, 0.7743], ["O", 0.0639, 0.5266, 0.7841], ["O", 0.2925, 0.5811, 0.7786], ["O", 0.549, 0.9649, 0.7577], ["Ti", 0.5017, 0.1106, 0.8036], ["O", 0.1598, 0.4639, 0.7009], ["O", 0.4806, 0.4903, 0.7169], ["O", 0.5911, 0.4105, 0.5981], ["O", 0.476, 0.5774, 0.6287], ["O", 0.2759, 0.2697, 0.7347], ["O", 0.6424, 0.2066, 0.5836], ["Ti", 0.6841, 0.6966, 0.7202], ["Ti", 0.6692, 0.2418, 0.7375], ["Ti", 0.4291, 0.6188, 0.7448], ["O", 0.9506, 0.032, 0.8899], ["O", 0.8811, 0.3588, 0.4609], ["O", 0.3838, 0.3927, 0.9851], ["O", 0.3212, 0.3602, 0.8939], ["O", 0.0007, 0.3285, 0.6544], ["O", 0.2422, 0.5445, 0.9579], ["Ti", 0.7873, 0.7549, 0.8306], ["O", 0.0524, 0.2225, 0.7358], ["Ti", 0.3269, 0.7033, 0.8265], ["O", 0.7003, 0.3507, 0.7778], ["Ti", 0.7775, 0.271, 0.8342], ["O", 0.383, 0.8777, 0.4726], ["Ti", 0.9612, 0.9701, 0.8356], ["Ti", 0.3011, 0.9952, 0.8475], ["Ti", 0.3898, 0.1886, 0.6948], ["O", 0.2839, 0.9342, 0.9599], ["O", 0.4905, 0.0635, 0.5703], ["O", 0.1043, 0.736, 0.7338], ["Ti", 0.1946, 0.1849, 0.7749], ["Ti", 0.9414, 0.0906, 0.5631], ["O", 0.9737, 0.9038, 0.773], ["O", 0.5296, 0.7449, 0.7241], ["O", 0.5029, 0.2221, 0.9429], ["O", 0.7716, 0.7764, 0.5038], ["Ti", 0.8159, 0.4824, 0.7693], ["O", 0.4722, 0.9916, 0.8396], ["O", 0.9274, 0.5744, 0.6239], ["O", 0.339, 0.0287, 0.7115], ["O", 0.8267, 0.2041, 0.7156], ["Ti", 0.5536, 0.5624, 0.5742], ["O", 0.8825, 0.0402, 0.6163]]}, "structure_after_r2scan": {"lattice_angstrom": [[11.229, 0.0, 0.0], [0.0, 11.229, 0.0], [0.0, 0.0, 30.745]], "sites_fractional": [["Ge", 0.0178, 0.0133, 0.4589], ["Ge", 0.2038, 0.2575, 0.4508], ["Ge", 0.9424, 0.4718, 0.5016], ["Ge", 0.2708, 0.7759, 0.4558], ["Ge", 0.4831, 0.9769, 0.4466], ["Ge", 0.7533, 0.2615, 0.4575], ["Ge", 0.5314, 0.5105, 0.4604], ["Ge", 0.7496, 0.7204, 0.4503], ["Ge", 0.3629, 0.1338, 0.41], ["Ge", 0.3705, 0.6128, 0.4165], ["Ge", 0.8654, 0.1142, 0.4145], ["Ge", 0.9055, 0.5928, 0.4103], ["Si", 0.0937, 0.4034, 0.4064], ["Si", 0.1271, 0.8786, 0.4113], ["Si", 0.6276, 0.3762, 0.41], ["Si", 0.6307, 0.8654, 0.4054], ["Si", 0.2463, 0.0013, 0.3653], ["Si", 0.2456, 0.4979, 0.3661], ["Si", 0.7476, 0.9975, 0.3649], ["Si", 0.7529, 0.4986, 0.3656], ["Ge", 0.9932, 0.2472, 0.3669], ["Ge", 0.0022, 0.7498, 0.3666], ["Ge", 0.5003, 0.2521, 0.3659], ["Ge", 0.4954, 0.7401, 0.3664], ["Ge", 0.1264, 0.1236, 0.3196], ["Ge", 0.3736, 0.3764, 0.3196], ["Ge", 0.1264, 0.6236, 0.3196], ["Ge", 0.3736, 0.8764, 0.3196], ["Ge", 0.6264, 0.1236, 0.3196], ["Ge", 0.8736, 0.3764, 0.3196], ["Ge", 0.6264, 0.6236, 0.3196], ["Ge", 0.8736, 0.8764, 0.3196], ["Ge", 0.0014, 0.9986, 0.2729], ["Ge", 0.2486, 0.2514, 0.2729], ["Ge", 0.0014, 0.4986, 0.2729], ["Ge", 0.2486, 0.7514, 0.2729], ["Ge", 0.5014, 0.9986, 0.2729], ["Ge", 0.7486, 0.2514, 0.2729], ["Ge", 0.5014, 0.4986, 0.2729], ["Ge", 0.7486, 0.7514, 0.2729], ["Ge", 0.3736, 0.1236, 0.2273], ["Ge", 0.3736, 0.6236, 0.2273], ["Ge", 0.8736, 0.1236, 0.2273], ["Ge", 0.8736, 0.6236, 0.2273], ["Si", 0.1264, 0.3764, 0.2273], ["Si", 0.1264, 0.8764, 0.2273], ["Si", 0.6264, 0.3764, 0.2273], ["Si", 0.6264, 0.8764, 0.2273], ["Si", 0.2486, 0.9986, 0.1826], ["Si", 0.2486, 0.4986, 0.1826], ["Si", 0.7486, 0.9986, 0.1826], ["Si", 0.7486, 0.4986, 0.1826], ["Ge", 0.0014, 0.2514, 0.1826], ["Ge", 0.0014, 0.7514, 0.1826], ["Ge", 0.5014, 0.2514, 0.1826], ["Ge", 0.5014, 0.7514, 0.1826], ["Ge", 0.1264, 0.1236, 0.137], ["Ge", 0.3736, 0.3764, 0.137], ["Ge", 0.1264, 0.6236, 0.137], ["Ge", 0.3736, 0.8764, 0.137], ["Ge", 0.6264, 0.1236, 0.137], ["Ge", 0.8736, 0.3764, 0.137], ["Ge", 0.6264, 0.6236, 0.137], ["Ge", 0.8736, 0.8764, 0.137], ["Ge", 0.0019, 0.9972, 0.0941], ["Ge", 0.2495, 0.2512, 0.0901], ["Ge", 0.9999, 0.4999, 0.0879], ["Ge", 0.2493, 0.7514, 0.092], ["Ge", 0.5052, 0.9985, 0.0879], ["Ge", 0.749, 0.2514, 0.089], ["Ge", 0.5055, 0.4941, 0.091], ["Ge", 0.7514, 0.7523, 0.0868], ["Ge", 0.3747, 0.1241, 0.0435], ["Ge", 0.3696, 0.6175, 0.0495], ["Ge", 0.8727, 0.111, 0.0487], ["Ge", 0.8821, 0.6277, 0.0381], ["Si", 0.1256, 0.3743, 0.0433], ["Si", 0.1323, 0.8854, 0.0494], ["Si", 0.6332, 0.3814, 0.0409], ["Si", 0.6312, 0.8818, 0.0384], ["Si", 0.2256, 0.0229, 0.0027], ["Si", 0.2727, 0.4783, 0.0034], ["Si", 0.7914, 0.9748, 0.9964], ["Si", 0.7216, 0.5376, 0.9972], ["Ge", 0.0147, 0.2196, 0.0056], ["Ge", 0.0129, 0.7798, 0.9984], ["Ge", 0.4837, 0.2701, 0.9994], ["Ge", 0.4993, 0.7336, 0.0034], ["Ti", 0.7441, 0.3007, 0.5656], ["O", 0.4504, 0.3201, 0.6602], ["O", 0.6941, 0.6992, 0.8779], ["O", 0.6748, 0.3433, 0.6919], ["O", 0.5012, 0.2364, 0.8437], ["O", 0.7328, 0.1929, 0.878], ["O", 0.7109, 0.5709, 0.7515], ["O", 0.7177, 0.7922, 0.7728], ["Ti", 0.5476, 0.4631, 0.6629], ["O", 0.2204, 0.1927, 0.6655], ["Ti", 0.8447, 0.3294, 0.6818], ["O", 0.719, 0.4399, 0.8638], ["O", 0.6579, 0.9587, 0.6423], ["O", 0.9272, 0.2918, 0.8789], ["O", 0.7762, 0.9947, 0.5411], ["Ti", 0.0352, 0.3715, 0.8473], ["O", 0.8872, 0.4563, 0.7136], ["O", 0.4045, 0.7425, 0.9554], ["O", 0.8123, 0.3463, 0.6224], ["O", 0.4383, 0.8742, 0.6665], ["O", 0.6759, 0.5864, 0.6669], ["O", 0.5071, 0.2077, 0.741], ["O", 0.4368, 0.6484, 0.5447], ["Ti", 0.8079, 0.9333, 0.6541], ["O", 0.0523, 0.5294, 0.8626], ["Ti", 0.4145, 0.2277, 0.894], ["O", 0.3716, 0.8623, 0.5922], ["O", 0.8871, 0.2151, 0.5568], ["O", 0.3021, 0.6072, 0.8709], ["O", 0.0967, 0.3984, 0.5752], ["Ti", 0.4222, 0.8993, 0.7295], ["O", 0.0082, 0.047, 0.6854], ["Ti", 0.1694, 0.0421, 0.6844], ["O", 0.8911, 0.8762, 0.9826], ["O", 0.5897, 0.8982, 0.563], ["O", 0.1412, 0.744, 0.814], ["O", 0.6912, 0.2359, 0.5108], ["O", 0.5685, 0.0507, 0.4858], ["O", 0.133, 0.9778, 0.8305], ["O", 0.3014, 0.8405, 0.8732], ["Ti", 0.6246, 0.0658, 0.5403], ["O", 0.3252, 0.1146, 0.7987], ["O", 0.9345, 0.1212, 0.802], ["O", 0.4537, 0.6727, 0.8015], ["O", 0.9361, 0.7949, 0.851], ["O", 0.7791, 0.9402, 0.8276], ["O", 0.681, 0.6445, 0.58], ["O", 0.1129, 0.1406, 0.5713], ["O", 0.129, 0.1192, 0.9858], ["O", 0.3131, 0.86, 0.7749], ["Ti", 0.3513, 0.5073, 0.9127], ["Ti", 0.4987, 0.9615, 0.6159], ["O", 0.6179, 0.6356, 0.9865], ["O", 0.8241, 0.8116, 0.6041], ["O", 0.9931, 0.9833, 0.5143], ["Ti", 0.2686, 0.8087, 0.9335], ["O", 0.8452, 0.6214, 0.8149], ["O", 0.4695, 0.109, 0.6488], ["Ti", 0.8524, 0.1527, 0.9173], ["O", 0.2151, 0.7441, 0.5083], ["O", 0.7603, 0.0564, 0.9549], ["Ti", 0.313, 0.7401, 0.5563], ["Ti", 0.1312, 0.8758, 0.773], ["O", 0.6192, 0.641, 0.4628], ["O", 0.2401, 0.6853, 0.6046], ["O", 0.8016, 0.9855, 0.7218], ["Ti", 0.9541, 0.0752, 0.742], ["Ti", 0.1984, 0.2739, 0.5601], ["O", 0.9284, 0.2445, 0.959], ["O", 0.3488, 0.28, 0.5835], ["O", 0.1941, 0.9052, 0.6548], ["O", 0.5452, 0.461, 0.5148], ["Ti", 0.1345, 0.3236, 0.694], ["Ti", 0.785, 0.6595, 0.629], ["O", 0.3062, 0.1045, 0.8896], ["Ti", 0.1483, 0.6147, 0.7345], ["O", 0.922, 0.3814, 0.8061], ["O", 0.7624, 0.5021, 0.9483], ["Ti", 0.0089, 0.6516, 0.8282], ["O", 0.8511, 0.4437, 0.5514], ["O", 0.1182, 0.7678, 0.9532], ["Ti", 0.7398, 0.8383, 0.5528], ["Ti", 0.9558, 0.4253, 0.6025], ["O", 0.5137, 0.5172, 0.9128], ["Ti", 0.4905, 0.2351, 0.6051], ["O", 0.7952, 0.7683, 0.6811], ["O", 0.1566, 0.2894, 0.8222], ["O", 0.2367, 0.3053, 0.5041], ["O", 0.6729, 0.1258, 0.7878], ["O", 0.3095, 0.6927, 0.6992], ["O", 0.1137, 0.1364, 0.4647], ["Ti", 0.2993, 0.7865, 0.6466], ["Ti", 0.6681, 0.55, 0.9018], ["O", 0.1395, 0.0433, 0.7484], ["Ti", 0.7138, 0.9601, 0.7711], ["O", 0.0167, 0.5775, 0.7702], ["O", 0.269, 0.5919, 0.7739], ["O", 0.547, 0.9663, 0.7554], ["Ti", 0.5012, 0.1172, 0.8036], ["O", 0.1561, 0.4849, 0.6992], ["O", 0.4807, 0.5003, 0.7164], ["O", 0.5925, 0.3862, 0.5944], ["O", 0.4733, 0.5545, 0.6242], ["O", 0.2814, 0.2856, 0.736], ["O", 0.6576, 0.1763, 0.589], ["Ti", 0.6827, 0.6969, 0.7195], ["Ti", 0.6739, 0.2519, 0.7436], ["Ti", 0.4147, 0.6255, 0.7418], ["O", 0.9451, 0.0433, 0.8907], ["O", 0.87, 0.3658, 0.4671], ["O", 0.3788, 0.388, 0.9882], ["O", 0.3204, 0.3581, 0.8948], ["O", 0.0077, 0.3307, 0.6549], ["O", 0.2414, 0.5405, 0.9571], ["Ti", 0.7781, 0.7682, 0.8338], ["O", 0.0584, 0.2459, 0.7374], ["Ti", 0.3151, 0.7085, 0.825], ["O", 0.7205, 0.3588, 0.7831], ["Ti", 0.7839, 0.307, 0.8419], ["O", 0.3865, 0.8759, 0.4738], ["Ti", 0.9595, 0.9871, 0.8356], ["Ti", 0.3029, 0.9984, 0.8468], ["Ti", 0.3953, 0.1962, 0.6965], ["O", 0.2804, 0.9495, 0.9615], ["O", 0.4743, 0.0818, 0.5716], ["O", 0.109, 0.7747, 0.7278], ["Ti", 0.1969, 0.201, 0.7755], ["Ti", 0.9594, 0.0757, 0.5636], ["O", 0.9695, 0.9187, 0.773], ["O", 0.5254, 0.7454, 0.7247], ["O", 0.4997, 0.2224, 0.9443], ["O", 0.7906, 0.7692, 0.5029], ["Ti", 0.8489, 0.4983, 0.769], ["O", 0.4715, 0.9926, 0.8379], ["O", 0.9214, 0.5732, 0.6236], ["O", 0.3387, 0.0376, 0.7122], ["O", 0.829, 0.2039, 0.7211], ["Ti", 0.5488, 0.5464, 0.5683], ["O", 0.8956, 0.0221, 0.6162]]}, "definitions": "The barrier for holes is the channel's valence edge less the insulator's, and that for electrons is the insulator's conduction edge less the channel's. By our own rule, the glass's valence edge passes over one filled level for every 20 anions, which in oxides usually puts it 0.2 to 0.7 eV under the highest, and with nitrogen can put it further. Its conduction edge passes over up to as many empty levels that are spread over fewer than ten atoms.", "run_times": ["r²SCAN and HSE06 on the channel's crystal in our DFT code (8 atoms): 227 s on 16 vCPUs (AMD EPYC).", "melt, quench and vibrations of the glass with PET-MAD, 6 runs (105 atoms): 1,273 to 3,228 s each on 4 vCPUs (AMD EPYC, Intel Xeon).", "r²SCAN relaxation of the glass in our DFT code, 6 runs (105 atoms): 143 to 1,404 s each on 16 vCPUs (AMD EPYC, Intel Xeon).", "levels of the glass in our DFT code, once with HSE06 and twice with dielectric-dependent PBE0, 6 runs (105 atoms): 282 to 732 s each on 16 vCPUs (AMD EPYC).", "melt and quench of the insulator on the channel with PET-MAD, 10 runs (227 atoms): 776 to 1,218 s each on 16 vCPUs (AMD EPYC, Intel Xeon).", "r²SCAN relaxation of the stack in our DFT code, 10 runs (227 atoms): 209 to 519 s each on 16 vCPUs (AMD EPYC, Intel Xeon)."]}